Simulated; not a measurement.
{"formula": "C12H16CdN2O10", "space_group": "P-1", "property": "electric field gradients and quadrupole couplings", "method": {"name": "r²SCAN+rVV10", "program": "dft", "known_error": "In our tests on 74 crystals, 83 quadrupole couplings of various elements lay typically 10% from the measured ones, and within 25% four times in five, though small ones can be far off."}, "notes": ["The gradients are for atoms at rest. Vzz is the tensor's principal value of largest size. A coupling is the size of eQVzz/h, for the isotope's tabulated quadrupole moment Q (Stone, IAEA, INDC(NDS)-0833, 2021). A site's number counts its element's sites in the structure's order.", "Our tests had no ²H, and no ¹⁴N in a molecule. Where water or a CH₃, NH₃ or NH₄ group turns, a measured coupling is an average, and can be far smaller.", "The remaining notes are on the crystal's structure and ground state.", "In a crystal of molecules, the gap in r²SCAN+rVV10 was typically 35 to 45% narrower than by G₀W₀ in our tests."], "caution": "Some of these results are doubtful; see the notes after them.", "values": {"sites": {"N": {"Vzz_1e21_V_per_m2": -7.23, "asymmetry": 0.21, "Vzz_axis": "at 59° to its shortest bond (to C)", "isotope": "14N", "quadrupole_coupling_size_MHz": 3.57, "highest_NQR_line_MHz": 2.87}, "H1": {"Vzz_1e21_V_per_m2": 2.69, "asymmetry": 0.04, "isotope": "2H", "quadrupole_coupling_size_MHz": 0.186, "highest_NQR_line_MHz": 0.141}, "H2": {"Vzz_1e21_V_per_m2": 3.39, "asymmetry": 0.15, "isotope": "2H", "quadrupole_coupling_size_MHz": 0.234, "highest_NQR_line_MHz": 0.184}, "H3": {"Vzz_1e21_V_per_m2": 2.83, "asymmetry": 0.09, "isotope": "2H", "quadrupole_coupling_size_MHz": 0.196, "highest_NQR_line_MHz": 0.151}, "H4": {"Vzz_1e21_V_per_m2": 3.34, "asymmetry": 0.1, "isotope": "2H", "quadrupole_coupling_size_MHz": 0.231, "highest_NQR_line_MHz": 0.179}, "H5": {"Vzz_1e21_V_per_m2": 3.94, "asymmetry": 0.12, "isotope": "2H", "quadrupole_coupling_size_MHz": 0.272, "highest_NQR_line_MHz": 0.212}, "H6": {"Vzz_1e21_V_per_m2": 2.71, "asymmetry": 0.1, "isotope": "2H", "quadrupole_coupling_size_MHz": 0.188, "highest_NQR_line_MHz": 0.145}, "H7": {"Vzz_1e21_V_per_m2": 2.97, "asymmetry": 0.12, "isotope": "2H", "quadrupole_coupling_size_MHz": 0.205, "highest_NQR_line_MHz": 0.16}, "H8": {"Vzz_1e21_V_per_m2": 2.79, "asymmetry": 0.15, "isotope": "2H", "quadrupole_coupling_size_MHz": 0.193, "highest_NQR_line_MHz": 0.152}, "Cd": {"Vzz_1e21_V_per_m2": -8.43, "asymmetry": 0.89}, "C1": {"Vzz_1e21_V_per_m2": 2.59, "asymmetry": 0.32}, "C2": {"Vzz_1e21_V_per_m2": 2.46, "asymmetry": 0.95}, "C3": {"Vzz_1e21_V_per_m2": 3.23, "asymmetry": 0.23}, "C4": {"Vzz_1e21_V_per_m2": 3.61, "asymmetry": 0.26}, "C5": {"Vzz_1e21_V_per_m2": 2.3, "asymmetry": 0.89}, "C6": {"Vzz_1e21_V_per_m2": -3.48, "asymmetry": 0.04}, "O1": {"Vzz_1e21_V_per_m2": -13.5, "asymmetry": 0.51, "isotope": "17O", "quadrupole_coupling_size_MHz": 8.38, "highest_NQR_line_MHz": 2.4}, "O2": {"Vzz_1e21_V_per_m2": -14.3, "asymmetry": 0.74, "isotope": "17O", "quadrupole_coupling_size_MHz": 8.85, "highest_NQR_line_MHz": 2.44}, "O3": {"Vzz_1e21_V_per_m2": -11.8, "asymmetry": 0.83, "isotope": "17O", "quadrupole_coupling_size_MHz": 7.32, "highest_NQR_line_MHz": 1.99}, "O4": {"Vzz_1e21_V_per_m2": -11.9, "asymmetry": 0.76, "isotope": "17O", "quadrupole_coupling_size_MHz": 7.37, "highest_NQR_line_MHz": 2.03}, "O5": {"Vzz_1e21_V_per_m2": 15.1, "asymmetry": 0.65, "isotope": "17O", "quadrupole_coupling_size_MHz": 9.36, "highest_NQR_line_MHz": 2.62}}}, "structure": {"cell": {"a": 7.212, "b": 7.074, "c": 8.828, "alpha": 72.55, "beta": 66.47, "gamma": 62.5}, "sites": [["N", "2i", 0.0575, 0.8606, 0.2548], ["H", "2i", 0.1655, 0.6597, 0.6815], ["H", "2i", 0.2291, 0.2318, 1.0092], ["H", "2i", 0.2535, 0.1378, 0.6204], ["H", "2i", 0.2616, 0.5534, 1.0028], ["H", "2i", 0.3096, 0.2206, 0.8167], ["H", "2i", 0.3727, 0.8541, 0.1499], ["H", "2i", 0.3964, 0.6681, 0.8373], ["H", "2i", 0.5184, 0.7117, 0.518], ["Cd", "1a", 0, 0, 0], ["C", "2i", 0.0612, 0.2539, 0.4526], ["C", "2i", 0.0966, 0.1762, 0.6075], ["C", "2i", 0.1377, 0.7138, 0.5607], ["C", "2i", 0.2365, 0.3037, 0.3029], ["C", "2i", 0.2514, 0.823, 0.2647], ["C", "2i", 0.297, 0.7537, 0.4161], ["O", "2i", 0.2074, 0.3544, 0.1628], ["O", "2i", 0.2622, 0.1446, 0.9266], ["O", "2i", 0.2487, 0.6734, 0.9106], ["O", "2i", 0.4014, 0.2956, 0.3276], ["O", "2i", 0.4969, 0.7287, 0.4091]], "relaxed_in": "r²SCAN+rVV10", "starting_structure": "a measured one from the Crystallography Open Database"}, "ground_state": {"method": "r²SCAN+rVV10", "program": "dft", "energy_above_hull_meV_per_atom": 151, "magnetic_order": "none"}, "notes_on_the_results": {"notes": ["By Löwdin's projections, N's p orbital along the axis of Vzz holds 1.59 electrons, and the two across it 1.19 each on average. These counts move charge from anions to cations, so they compare only between sites with like neighbours, and to about 0.03 electron. In our tests such counts followed large changes of a gradient, but not always those of about 10%.", "Where the asymmetry is near 1, Vzz's sign and axis say little.", "The remaining notes are on the crystal's structure and ground state.", "Its volume ends 6% smaller than in the measured structure from which it began. The calculation leaves out thermal and zero-point expansion."]}, "run_times": {"this_property": ["r²SCAN+rVV10 single point with electric field gradients (41 atoms, 120 k-points): 9 s on 16 vCPUs (AMD EPYC).", "r²SCAN+rVV10 single point (41 atoms, 120 k-points): 25 s on 16 vCPUs (Intel Xeon).", "Together these used 9.1 vCPU-minutes."]}}